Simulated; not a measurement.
{"material": "amorphous SiO₂/largely crystalline HfO₂ with an oxide layer of 75% Ce and 25% Gd", "family": "dipole layers between amorphous silica and largely crystalline hafnia", "design": {"dopant": "Ce", "codopant": "Gd", "share": 25}, "added_cations_1e14_per_cm2": {"Ce": 5.44, "Gd": 1.81}, "method": "Learned potentials made this structure. NEP89 quenched the two films, and PET-MAD relaxed them, and then, with every mass set to 25 u, melted the middle of the stack at 5000 K, held it at 3200 K for 4.5 ps, cooled it to 1400 K in 9 ps and then to 100 K, and relaxed it. r²SCAN in VASP at 420 eV (PAW, Γ point, dipole correction) then relaxed it for up to 12 steps, towards 0.12 eV/Å. Atoms tagged 0 stayed where the potentials put them, and those tagged 2 moved as one body. A threshold shift is the vacuum step of a blank, which is the same stack with a layer of HfO₂, less this stack's. The learned potential is poor for open 4f shells, so it melted Y in place of Gd, and only the DFT relaxation tells the two apart. There Gd is trivalent, with its 4f electrons held in the core, so their levels are left out of the gap. Our DFT code has no PAW file of Eu, Gd or Yb with 4f in the core, so VASP calculated these cells. The undoped ones are our DFT code's.", "check_against_measurements": "This method missed its check: for six elements, differences between mean shifts were 0.32 V off, where 0.25 was allowed and predicting no change gives 0.44. That supports a large change's direction, and not its size. The other quantities are unchecked. No measured shift was compared for Ce. Measured with Gd alone, in other stacks: about −0.35 V from a cap of unknown dose, though +0.11 V without the gate's silicon overlayer (Caraveo-Frescas et al., Applied Physics Letters, 2012).", "limits": "There is no silicon channel, gate metal or fixed charge, and the layer was put at the interface by hand. The potentials have no explicit long-range electrostatics. PET-MAD's energies favour large dipoles more than r²SCAN's do, so it probably exaggerates differences between layers. The slab's free faces can set its gap. The melt's height is fixed by an assumed volume for each oxide, which the added thickness mostly repeats.", "note": "This is one small glass. Its step scatters from glass to glass by 0.6 to 1.2 V, depending on the layer, so only the mean of many is a prediction. A state's shares are of its weight inside VASP's PAW spheres, and another division would give other shares.", "zero_of_the_shifts": "The blank only adds HfO₂ to HfO₂, which should shift nothing, yet its vacuum step lies 0.26 ± 0.05 V from that of the stack with no layer, for an unknown cause. So the zero of these shifts is unsure by about that much, and those from the blank were mostly more negative than the measured ones.", "threshold_shift_of_all_cells_V": {"mean": -0.508, "standard_error": 0.065, "cells": 121, "mean_from_the_stack_with_no_layer": -0.233}, "r2SCAN": {"vacuum_step_hafnia_less_silica_eV": -1.106, "slab_gap_eV": 1.262, "highest_filled_state_shares": {"Si": 0.0, "O": 0.93, "Hf": 0.05, "Ce": 0.02, "Gd": 0.0}, "lowest_empty_state_shares": {"Si": 0.0, "O": 0.01, "Hf": 0.0, "Ce": 0.99, "Gd": 0.0}, "threshold_shift_V": -0.161, "largest_force_left_eV_per_angstrom": 0.16, "dopants": {"Ce": {"effective_coordination_number": 4.84, "oxygen_bond_angstrom": 2.229, "share_of_its_oxygens_on_Si": 0.45, "share_of_its_oxygens_on_Hf": 0.48}, "Gd": {"effective_coordination_number": 5.72, "oxygen_bond_angstrom": 2.316, "share_of_its_oxygens_on_Si": 0.83, "share_of_its_oxygens_on_Hf": 0.25}}, "Si_O_Si_bridges": 40, "oxygens_on_one_Si": 16, "O_O_bonds": 0}, "structure_from_the_learned_potentials": {"cell_angstrom": [10.5, 10.5, 30.0], "elements": "Si O Si O O O O O O Si O O Si O O O Si O O O Si O O O Si O O O O O Si O Si Si Si Si Si Si O O O O O Si Si O O O Si O O Si O Si Si O O Si O Si O O O O Si O O O O O Si O O O O Hf O O O O Hf O O Hf O Hf Hf O O O O O Hf O Hf O Hf O Hf Hf Hf O Hf O Hf O Hf O Hf O O Hf O O Hf O Hf O O O O O O Hf Hf Hf Hf O O O O Hf O O O O O O O O O Hf O O Ce O O O Ce O O Ce Ce Gd O O Ce O Ce Gd O O O O O O O", "tags": "11010110011110111000000011111010111100011100100100101001100110111001000112222112122212121111211211121212221122211211221112111221122222221111221211111111111111111111111", "positions_angstrom": [[8.628, 6.052, 11.889], [10.364, 0.255, 10.918], [9.562, 9.841, 6.761], [3.573, 5.16, 14.354], [8.583, 8.67, 6.153], [10.276, 2.434, 12.087], [2.675, 10.046, 13.534], [3.155, 3.699, 8.316], [9.185, 4.072, 6.057], [4.005, 6.389, 11.132], [4.038, 9.951, 10.373], [4.973, 0.372, 12.488], [7.749, 8.347, 9.956], [2.905, 9.26, 8.049], [3.977, 7.529, 9.915], [6.051, 3.335, 10.387], [3.088, 8.882, 9.608], [1.441, 1.63, 7.752], [7.373, 2.01, 6.236], [2.531, 6.176, 7.766], [7.741, 3.559, 6.687], [5.068, 5.57, 8.046], [2.299, 7.861, 5.826], [6.284, 1.317, 8.507], [3.459, 0.916, 13.105], [1.358, 2.951, 10.071], [9.319, 8.751, 9.879], [2.477, 1.653, 12.05], [6.93, 8.99, 17.369], [8.574, 0.166, 7.778], [7.032, 8.47, 15.836], [7.752, 3.458, 8.343], [5.218, 9.548, 11.44], [7.061, 2.471, 9.451], [6.233, 4.189, 11.785], [9.267, 1.29, 11.533], [7.122, 0.737, 7.251], [2.515, 6.272, 6.149], [0.587, 4.054, 7.772], [8.412, 0.592, 12.751], [7.763, 4.697, 11.89], [3.388, 5.216, 10.192], [2.121, 0.061, 5.848], [1.067, 1.28, 6.183], [1.807, 9.442, 14.775], [4.037, 5.784, 5.672], [10.129, 0.573, 5.849], [1.568, 8.82, 10.159], [3.575, 5.255, 8.601], [0.416, 9.106, 7.273], [10.133, 5.713, 11.378], [7.108, 8.424, 6.852], [3.923, 6.657, 16.597], [5.492, 5.781, 6.486], [1.964, 9.177, 6.723], [6.685, 9.426, 10.649], [6.11, 3.149, 13.032], [1.657, 3.068, 8.488], [7.347, 8.009, 8.412], [1.332, 2.779, 11.685], [7.754, 7.081, 10.965], [6.373, 9.893, 6.693], [0.074, 8.454, 12.231], [1.675, 4.044, 12.641], [0.122, 9.163, 10.783], [0.985, 2.749, 5.474], [1.237, 5.369, 5.601], [8.209, 1.828, 10.409], [6.233, 7.219, 6.22], [6.572, 4.59, 6.16], [0.334, 4.105, 6.171], [5.272, 5.541, 11.814], [2.084, 6.637, 18.815], [2.324, 8.154, 22.706], [0.561, 3.221, 24.521], [4.073, 7.041, 22.992], [5.819, 5.634, 22.506], [7.614, 4.286, 20.665], [7.923, 1.444, 15.717], [7.577, 0.414, 24.458], [5.719, 0.3, 20.431], [4.069, 3.225, 24.519], [0.568, 0.412, 24.463], [4.067, 1.79, 22.994], [9.103, 1.396, 18.755], [0.573, 7.038, 22.999], [9.42, 5.271, 20.351], [7.565, 3.224, 24.517], [6.095, 4.208, 18.647], [0.615, 5.165, 15.143], [0.348, 1.612, 20.714], [9.23, 6.688, 18.861], [9.316, 4.374, 24.094], [7.405, 9.57, 20.337], [5.816, 5.541, 20.356], [2.312, 0.377, 22.509], [9.341, 0.173, 20.4], [0.559, 9.517, 20.689], [7.587, 2.85, 19.233], [2.315, 4.373, 24.094], [2.464, 10.47, 20.321], [5.817, 2.905, 22.699], [0.478, 8.02, 19.26], [4.066, 5.665, 24.46], [0.563, 1.787, 22.992], [4.08, 8.473, 24.521], [7.614, 8.052, 19.074], [0.497, 6.748, 20.888], [5.818, 4.375, 24.088], [7.573, 8.474, 24.518], [5.824, 8.157, 22.697], [2.483, 7.908, 17.112], [4.611, 3.868, 16.585], [9.316, 5.634, 22.513], [2.419, 5.566, 20.399], [3.982, 4.323, 20.088], [9.326, 9.626, 24.09], [9.327, 8.155, 22.705], [0.78, 4.273, 20.223], [2.084, 9.155, 18.725], [4.247, 9.563, 20.199], [0.578, 8.47, 24.526], [6.021, 6.74, 18.675], [5.688, 5.606, 16.975], [0.578, 2.656, 18.833], [7.568, 1.79, 22.988], [5.826, 9.623, 24.089], [7.5, 6.842, 20.826], [9.304, 3.925, 18.705], [5.821, 0.381, 22.506], [7.564, 5.666, 24.466], [7.573, 7.04, 22.993], [4.07, 0.414, 24.462], [2.314, 2.902, 22.709], [9.322, 0.38, 22.502], [2.31, 5.629, 22.511], [0.23, 9.878, 14.813], [4.088, 1.548, 20.873], [4.13, 6.679, 20.927], [0.331, 1.758, 16.903], [0.567, 5.662, 24.471], [2.325, 9.623, 24.094], [7.622, 1.592, 20.876], [9.315, 2.908, 22.7], [9.575, 6.041, 16.371], [7.665, 5.348, 16.518], [2.036, 7.794, 14.705], [2.292, 1.413, 18.959], [4.046, 2.786, 18.57], [2.119, 3.634, 17.742], [3.875, 1.829, 14.372], [0.938, 6.066, 13.001], [9.522, 0.307, 16.72], [8.995, 8.97, 13.633], [2.918, 6.747, 12.272], [5.959, 1.529, 18.81], [2.706, 3.78, 15.364], [6.08, 7.201, 15.487], [6.594, 1.398, 14.154], [4.192, 7.245, 14.149], [0.505, 7.611, 17.09], [5.024, 8.224, 12.321], [2.589, 9.716, 16.166], [9.387, 9.286, 18.744], [8.92, 6.671, 13.386], [6.86, 9.581, 14.642], [8.644, 8.113, 15.703]]}, "structure_after_r2SCAN": {"cell_angstrom": [10.5, 10.5, 30.0], "elements": "Si O Si O O O O O O Si O O Si O O O Si O O O Si O O O Si O O O O O Si O Si Si Si Si Si Si O O O O O Si Si O O O Si O O Si O Si Si O O Si O Si O O O O Si O O O O O Si O O O O Hf O O O O Hf O O Hf O Hf Hf O O O O O Hf O Hf O Hf O Hf Hf Hf O Hf O Hf O Hf O Hf O O Hf O O Hf O Hf O O O O O O Hf Hf Hf Hf O O O O Hf O O O O O O O O O Hf O O Ce O O O Ce O O Ce Ce Gd O O Ce O Ce Gd O O O O O O O", "tags": "11010110011110111000000011111010111100011100100100101001100110111001000112222112122212121111211211121212221122211211221112111221122222221111221211111111111111111111111", "positions_angstrom": [[8.653, 6.174, 11.9], [10.221, 0.28, 11.058], [9.562, 9.841, 6.761], [3.174, 5.6, 14.254], [8.583, 8.67, 6.153], [10.225, 2.549, 12.086], [2.746, 10.083, 13.344], [3.155, 3.699, 8.316], [9.185, 4.072, 6.057], [3.989, 6.49, 11.027], [4.125, 10.078, 10.229], [4.993, 0.623, 12.266], [7.817, 8.476, 9.905], [2.905, 9.26, 8.049], [4.005, 7.622, 9.84], [6.014, 3.408, 10.346], [3.123, 8.982, 9.595], [1.441, 1.63, 7.752], [7.373, 2.01, 6.236], [2.531, 6.176, 7.766], [7.741, 3.559, 6.687], [5.068, 5.57, 8.046], [2.299, 7.861, 5.826], [6.284, 1.317, 8.507], [3.486, 1.01, 12.953], [1.306, 3.002, 10.06], [9.403, 8.815, 9.753], [2.405, 1.741, 12.012], [6.606, 9.249, 17.168], [8.574, 0.166, 7.778], [6.791, 8.783, 15.643], [7.752, 3.458, 8.343], [5.318, 9.758, 11.3], [7.019, 2.506, 9.431], [6.211, 4.363, 11.675], [9.18, 1.426, 11.564], [7.122, 0.737, 7.251], [2.515, 6.272, 6.149], [0.587, 4.054, 7.772], [8.242, 0.831, 12.767], [7.75, 4.856, 11.742], [3.333, 5.279, 10.181], [2.121, 0.061, 5.848], [1.067, 1.28, 6.183], [1.624, 9.671, 14.499], [4.037, 5.784, 5.672], [10.129, 0.573, 5.849], [1.625, 9.025, 10.209], [3.575, 5.255, 8.601], [0.416, 9.106, 7.273], [10.132, 5.851, 11.334], [7.108, 8.424, 6.852], [3.813, 7.092, 16.4], [5.492, 5.781, 6.486], [1.964, 9.177, 6.723], [6.801, 9.634, 10.542], [6.006, 3.464, 13.003], [1.657, 3.068, 8.488], [7.347, 8.009, 8.412], [1.278, 2.885, 11.67], [7.846, 7.386, 11.128], [6.373, 9.893, 6.693], [0.033, 8.459, 12.165], [1.656, 4.128, 12.636], [0.13, 9.24, 10.754], [0.985, 2.749, 5.474], [1.237, 5.369, 5.601], [8.181, 1.912, 10.39], [6.233, 7.219, 6.22], [6.572, 4.59, 6.16], [0.334, 4.105, 6.171], [5.306, 5.739, 11.649], [1.82, 6.939, 18.489], [2.08, 8.451, 22.36], [0.318, 3.518, 24.176], [3.829, 7.338, 22.647], [5.575, 5.931, 22.161], [7.377, 4.585, 20.321], [7.788, 1.703, 15.633], [7.334, 0.711, 24.112], [5.488, 0.585, 20.102], [3.825, 3.522, 24.174], [0.324, 0.709, 24.118], [3.823, 2.087, 22.649], [8.929, 1.691, 18.434], [0.329, 7.335, 22.654], [9.183, 5.566, 20.036], [7.321, 3.521, 24.171], [5.845, 4.461, 18.345], [0.5, 5.349, 15.018], [0.118, 1.909, 20.407], [8.987, 6.975, 18.553], [9.072, 4.67, 23.749], [7.17, 9.878, 20.037], [5.572, 5.812, 20.047], [2.068, 0.674, 22.164], [9.093, 0.474, 20.08], [0.298, 9.817, 20.368], [7.371, 3.144, 18.908], [2.071, 4.67, 23.749], [2.2, 10.766, 20.006], [5.573, 3.202, 22.354], [0.216, 8.317, 18.956], [3.822, 5.962, 24.115], [0.319, 2.084, 22.647], [3.836, 8.77, 24.175], [7.388, 8.331, 18.814], [0.257, 7.042, 20.557], [5.574, 4.672, 23.743], [7.329, 8.77, 24.173], [5.58, 8.454, 22.352], [2.236, 8.19, 16.851], [4.364, 4.198, 16.296], [9.072, 5.93, 22.168], [2.184, 5.878, 20.082], [3.748, 4.635, 19.779], [9.082, 9.923, 23.744], [9.083, 8.452, 22.36], [0.559, 4.58, 19.908], [1.809, 9.458, 18.42], [3.988, 9.893, 19.869], [0.334, 8.767, 24.181], [5.857, 6.973, 18.383], [5.492, 5.887, 16.699], [0.356, 2.971, 18.571], [7.325, 2.086, 22.643], [5.582, 9.92, 23.744], [7.266, 7.136, 20.522], [9.088, 4.209, 18.42], [5.577, 0.678, 22.161], [7.32, 5.963, 24.121], [7.329, 7.338, 22.648], [3.826, 0.711, 24.117], [2.07, 3.198, 22.364], [9.078, 0.677, 22.157], [2.066, 5.926, 22.165], [0.078, 10.178, 14.421], [3.878, 1.871, 20.519], [3.89, 6.977, 20.584], [0.189, 2.099, 16.606], [0.323, 5.959, 24.126], [2.081, 9.92, 23.749], [7.393, 1.898, 20.532], [9.072, 3.205, 22.355], [9.325, 6.344, 16.018], [7.452, 5.532, 16.23], [1.786, 8.02, 14.534], [2.046, 1.717, 18.665], [3.852, 3.045, 18.329], [1.912, 3.956, 17.486], [3.953, 1.858, 14.245], [0.99, 6.241, 12.933], [9.428, 0.59, 16.437], [8.787, 9.151, 13.359], [2.932, 6.996, 12.122], [5.753, 1.81, 18.482], [2.439, 4.04, 15.208], [5.985, 7.428, 15.231], [6.366, 1.654, 14.098], [4.051, 7.68, 13.996], [0.236, 7.913, 16.791], [5.147, 8.492, 12.243], [2.321, 10.012, 15.916], [9.133, 9.573, 18.436], [8.929, 6.702, 13.445], [6.506, 9.9, 14.493], [8.422, 8.527, 15.479]]}, "run_times": ["melt and quench of 2 cells with the learned potential PET-MAD, 64 runs (167 atoms): 2,707 to 6,148 s each on 4 vCPUs (AMD EPYC, Intel Xeon).", "r²SCAN relaxation in VASP, 127 runs (167 atoms): 1,610 to 22,745 s each on 16 vCPUs (AMD EPYC, Intel Xeon).", "HSE06 single point in VASP, 4 runs (167 atoms): 1,684 to 2,945 s each on 16 vCPUs (AMD EPYC, Intel Xeon).", "r²SCAN relaxation in VASP, with no result as it passed its time limit: 24,004 s on 16 vCPUs (Intel Xeon)."]}